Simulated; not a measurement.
{"formula": "CaYCo4Ge4", "space_group": "P4/mmm", "property": "relaxed structure and formation energy", "method": {"name": "r²SCAN", "program": "dft", "known_error": "On magnetic metals in our tests, it missed measured formation enthalpies by 0.08 eV per atom and volumes by 2% on average. Its competing phases and elements may have used any of our builds. Put on one zero, their energies agreed within 0.13 meV per atom in nine of ten, but about one magnetic run in fifty ended in another state."}, "notes": ["A learned potential took the relaxation's first steps, and DFT finished it. No distortion of lower symmetry was looked for, except any that an order of spins or orbitals brings, so the crystal may be unstable against one.", "The hull is built from a list of measured and predicted phases of these elements, in the same method. Most of those were relaxed by a learned potential and then loosely by DFT, which in a few left the potential's cell as it was.", "In our tests the cohesive energies of 22 transition metals missed by 0.4 eV per atom on average, and a compound carries its elements' errors in proportion.", "The states at the Fermi level are averaged over about 0.1 eV.", "A label such as Ge1 counts that element's sites, in the structure's order.", "Our list of phases has no other structure of this formula, so none was compared.", "r²SCAN puts the magnetic metals Cr, Fe and Co too low in energy beside many of their compounds, so one that has been made can seem unstable, most of all where that element is among its competing phases. In our tests, the formation energies of CoSb, Co₂P, Zr₂Co, HfCo₂, FeGe, FeSi and Cr₃Si lay about 0.1 to 0.2 eV per atom above measured ones, but those of Pt's alloys with Cr or Fe (CrPt₃, FePt, FePt₃ and Fe₃Pt) lay about as far below."], "caution": "Some of these results are doubtful; see the notes after them.", "values": {"formation_energy_eV_per_atom": -0.471, "energy_above_hull_meV_per_atom": 6, "cohesive_energy_eV_per_atom": 4.53, "band_gap_eV": 0.0, "states_at_fermi_level_per_eV_per_atom": 0.39, "unenhanced_sommerfeld_coefficient_mJ_per_K2_per_mol_of_atoms": 0.92, "density_g_per_cm3": 6.84, "volume_Å3_per_atom": 15.9, "magnetic_order": "antiferromagnetic", "kind_of_order_is_decided_in_this_method": true, "net_moment_μB_per_formula_unit": 0.0, "dimensions_of_bonding": 3, "is_polar": false, "nearest_neighbours_Å": {"Co–Ge": 2.32, "Y–Ge": 3.08, "Ca–Ge": 3.1}, "neighbours": {"Ca": "8 Ge at 3.10 Å and 8 Co at 3.25 Å", "Y": "8 Ge at 3.08 Å and 8 Co at 3.19 Å", "Co": "4 Ge (2 at 2.32 and 2 at 2.33 Å), 4 Co at 2.80 Å, 2 Y at 3.19 Å and 2 Ca at 3.25 Å", "Ge1": "4 Co at 2.32 Å, 1 Ge at 2.58 Å and 4 Y at 3.08 Å", "Ge2": "4 Co at 2.33 Å, 1 Ge at 2.67 Å and 4 Ca at 3.10 Å"}, "shortest_distances_of_other_pairs_Å": {"Ca–Ca": 3.96, "Y–Y": 3.96}, "lowest_mixture_of_other_formulas": [{"formula": "CaCo2Ge2", "space_group": "I4/mmm", "share_of_atoms": 0.5, "formation_energy_eV_per_atom": -0.398, "structure_is_from": "the Materials Project"}, {"formula": "YCo2Ge2", "space_group": "I4/mmm", "share_of_atoms": 0.5, "formation_energy_eV_per_atom": -0.557, "structure_is_from": "the Materials Project"}], "energy_above_that_mixture_meV_per_atom": 6}, "structure": {"cell": {"a": 3.957, "c": 10.155}, "sites": [["Ca", "1a", 0, 0, 0], ["Y", "1d", 0.5, 0.5, 0.5], ["Co", "4i", 0, 0.5, 0.2535], ["Ge", "2g", 0, 0, 0.3728], ["Ge", "2h", 0.5, 0.5, 0.1316]], "relaxed_in": "r²SCAN", "before_relaxation": {"source": "a guess, made by putting other elements into a structure that a learned potential had relaxed, and scaling its cell", "space_group": "P4/mmm", "cell": {"a": 3.969, "c": 10.364}, "sites": [["Ca", "1a", 0, 0, 0], ["Y", "1d", 0.5, 0.5, 0.5], ["Co", "4i", 0, 0.5, 0.246], ["Ge", "2g", 0, 0, 0.3612], ["Ge", "2h", 0.5, 0.5, 0.129]]}}, "notes_on_the_results": {"notes": ["The formation energy is relative to fcc Ca, hcp Y (ferromagnetic in r²SCAN, unlike the real metal; the moments lower that metal by about 40 meV per Y atom), ferromagnetic fcc Co (lower in r²SCAN than its usual form) and diamond Ge.", "DFT often gives a metal weak moments that the real one lacks, so this one's may not be real."]}, "run_times": {"relaxation_and_ground_state": ["The learned potential PET-OMat, first guess at the structure, which DFT may not use (10 atoms): 8 s on 4 vCPUs (Intel Xeon).", "r²SCAN single point, 11 runs (10 atoms): from 8 s (300 k-points, light settings) to 45 s (294 k-points, spin-polarised, light settings) on 4 vCPUs (AMD EPYC), summing to 4.3 min.", "r²SCAN single point, 9 runs (spin-polarised): from 11 s (20 atoms, 144 k-points, light settings) to 33 s (20 atoms, 147 k-points, light settings) on 16 vCPUs (AMD EPYC), summing to 3.3 min.", "r²SCAN relaxation, 5 runs: from 7 s (10 atoms, 256 k-points, 5 steps) to 61 s (20 atoms, 128 k-points, spin-polarised, 2 steps) on 16 vCPUs (AMD EPYC), summing to 2.5 min.", "r²SCAN single point with band energies (10 atoms, 588 k-points, bands at 268 k-points, spin-polarised): 30 s on 16 vCPUs (AMD EPYC).", "Together these used 2.0 vCPU-hours."]}}